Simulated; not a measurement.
{"formula": "MgBeSi2P4", "space_group": "I-4", "property": "lattice thermal conductivity", "of": {"temperature_K": 600}, "method": {"name": "the phonons' Boltzmann equation with three-phonon, four-phonon and isotope scattering, and wave-like tunnelling between branches, on forces from r²SCAN", "program": "The DFT code, phono3py 4.13 and FourPhonon 1.3, with our own scripts for the force constants", "known_error": "In our test of r²SCAN near 300 K on 44 crystals that are bonded in three dimensions, it lay typically 13% above single crystals' measured values and 50% above polycrystals', and one in ten was off by a factor of 2."}, "notes": ["Mg and Be are ordered here on sites with like surroundings, over which a real sample may mix them at random. The conductivity is the ordered model's. Scattering by disorder is left out, so the disordered alloy's may be several times lower, above all where it mixes unlike masses.", "The conductivity is a mean over directions, for the perfect lattice as it is at 0 K, whether or not that survives to this temperature.", "The force constants were fitted to the forces in 178 randomly displaced supercells, with Born charges found by perturbation theory with r²SCAN.", "The strongest bonds set the cubic forces' share, which says little of a loosely held atom.", "The carriers' medians are weighted by the heat that each mode carries, and that of the free path needn't be the product of the other two. These medians follow whichever modes still carry the heat, so more scattering can raise them.", "Branches are counted from the lowest at each wavevector.", "The phonons' mesh has 1,210 wavevectors, and a listed mode's share of the heat is that of all its equivalent wavevectors together. The modes nearest Γ also stand for the longer waves that the mesh misses, so their shares, and those of the lowest frequencies, depend on the mesh.", "Tunnelling between branches is in the conductivity, and is left out of the shares of the heat and of the medians.", "The grains' walls are taken to scatter every phonon. The values by axis within one grain have the bulk crystal's tunnelling.", "An element's sites are numbered in the order in which the structure lists them.", "Wavevectors q are in the reciprocal axes of the conventional cell.", "The remaining notes are on the crystal's structure and ground state.", "The gap in r²SCAN is typically 20 to 30% too narrow, by our tests."], "structure": {"cell": {"a": 5.368, "c": 10.417}, "sites": [["Mg", "2a", 0, 0, 0], ["Be", "2c", 0, 0.5, 0.25], ["Si", "2b", 0, 0, 0.5], ["Si", "2d", 0, 0.5, 0.75], ["P", "8g", 0.2288, 0.2354, 0.3657]], "relaxed_in": "r²SCAN", "starting_structure": "a calculated one from the Open Quantum Materials Database"}, "values": {"conductivity_W_per_m_K": 15, "conductivity_by_axis_W_per_m_K": {"a": 15, "b": 15, "c": 16}, "isotopically_pure_conductivity_W_per_m_K": 15, "conductivity_in_100_nm_grains_W_per_m_K": 8.6, "conductivity_by_axis_within_one_100_nm_grain_W_per_m_K": {"a": 9.0, "b": 9.0, "c": 8.0}, "frequency_below_which_heat_is_carried_in_100_nm_grains_cm-1": {"50%": 110, "90%": 229}, "percent_of_heat_by_the_lowest_three_branches_in_100_nm_grains": 65, "lattice_thermal_diffusivity_mm2_per_s": 7.3, "isochoric_heat_capacity_MJ_per_m3_K": 2.08, "heat_carriers": {"median_free_path_nm": 81, "median_speed_km_per_s": 4.0, "median_lifetime_ps": 18, "percent_of_heat_capacity_that_carries_half_the_heat": 1.2}, "frequency_below_which_heat_is_carried_cm-1": {"50%": 87, "90%": 193}, "percent_of_heat_by_frequency_cm-1": {"0 to 50": 18, "50 to 75": 20, "75 to 100": 21, "100 to 125": 15, "125 to 150": 6, "150 to 175": 6, "175 to 200": 5, "200 to 225": 3, "225 to 250": 1, "over 250": 5}, "percent_of_heat_by_branch": {"1": 28, "2": 27, "3": 24, "4": 2, "5": 4, "6": 3, "7 to 24": 12}, "modes_that_carry_the_most_heat": [{"branch": 3, "at": "q = (1/11, 0, 1/5)", "equivalent_wavevectors": 8, "frequency_cm-1": 70, "speed_km_per_s": 7.9, "lifetime_ps": 30, "percent_of_heat": 3.7}, {"branch": 3, "at": "q = (1/11, 0, 0)", "equivalent_wavevectors": 4, "frequency_cm-1": 43, "speed_km_per_s": 7.5, "lifetime_ps": 43, "percent_of_heat": 2.5}, {"branch": 3, "at": "q = (0, 0, 1/5)", "equivalent_wavevectors": 2, "frequency_cm-1": 49, "speed_km_per_s": 7.5, "lifetime_ps": 67, "percent_of_heat": 2.4}, {"branch": 1, "at": "q = (1/11, 0, 1/5)", "equivalent_wavevectors": 8, "frequency_cm-1": 33, "speed_km_per_s": 3.8, "lifetime_ps": 81, "percent_of_heat": 2.3}, {"branch": 3, "at": "q = (1/11, 1/11, 1/5)", "equivalent_wavevectors": 8, "frequency_cm-1": 87, "speed_km_per_s": 8.1, "lifetime_ps": 19, "percent_of_heat": 2.1}, {"branch": 2, "at": "q = (1/11, 1/11, 1/5)", "equivalent_wavevectors": 8, "frequency_cm-1": 44, "speed_km_per_s": 4.2, "lifetime_ps": 60, "percent_of_heat": 1.8}, {"branch": 2, "at": "q = (1/11, 0, 1/5)", "equivalent_wavevectors": 8, "frequency_cm-1": 44, "speed_km_per_s": 5.1, "lifetime_ps": 30, "percent_of_heat": 1.5}, {"branch": 2, "at": "q = (1/11, 0, 0)", "equivalent_wavevectors": 4, "frequency_cm-1": 30, "speed_km_per_s": 5.1, "lifetime_ps": 56, "percent_of_heat": 1.5}], "heat_capacity_weighted_anharmonic_linewidth_percent_of_frequency": 1.1, "cubic_forces_at_classical_thermal_displacements_percent_of_harmonic": 22, "four_phonon_percent_of_heat_carrying_phonons_scattering": 12, "tunnelling_percent_of_conductivity": 1}, "ground_state": {"method": "r²SCAN", "program": "dft", "energy_above_hull_meV_per_atom": 54, "magnetic_order": "none"}, "notes_on_the_results": {"notes": ["The conductivity would be 15% higher without four-phonon scattering, and 1% lower in the relaxation-time approximation.", "Our own correction for the longest sound waves, which phono3py's mesh samples poorly, gives 10% of the conductivity.", "By the fitted force constants, the lowest optical mode at Γ is 151 cm⁻¹, moving the atoms mostly perpendicular to c, with 57% of its kinetic energy on P, 26% on Mg and 12% on Si (11% on Si2); and the lowest mode of the waves that double the cell, at q = (1/2, 1/2, 0), is 109 cm⁻¹, moving the atoms mostly perpendicular to c, with 52% of its kinetic energy on P, 32% on Mg and 15% on Si (15% on Si1).", "A separate calculation of its harmonic spectrum, by frozen waves, found no imaginary mode at its own wavevectors."]}, "run_times": {"this_property": ["Drawing of randomly displaced supercells: 2 s on 4 vCPUs (AMD EPYC).", "r²SCAN single point, 52 runs: from 6 s (24 atoms, 32 k-points) to 16 s (40 atoms, 24 k-points) on 16 vCPUs, summing to 8.0 min.", "r²SCAN single point, 130 runs: from 7 s (24 atoms, 12 k-points) to 22 s (40 atoms, 9 k-points) on 4 vCPUs (AMD EPYC), summing to 30 min.", "r²SCAN DFPT permittivity and Born charges with their ground state (8 atoms, 5×5×5 k-mesh, further k-points of its own for the field's response): 12 s on 16 vCPUs (AMD EPYC).", "phono3py and FourPhonon, phonon Boltzmann transport with three-phonon scattering and randomly sampled four-phonon processes, after a fit of force constants to given forces (8 atoms, 1,210 three-phonon q-points): 3.1 min on 16 vCPUs (AMD EPYC).", "Together these used 5.0 vCPU-hours."]}}